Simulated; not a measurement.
{"formula": "La4AuTeSe2", "space_group": "P2/m", "property": "plasma frequency and Fermi velocity", "method": {"name": "r²SCAN+rVV10", "program": "The DFT code and BoltzTraP2 26.3.1", "known_error": "In our tests on 28 metals, its plasma frequencies missed the measured ones by 13% in the median and were mostly too high, most of all in the magnets Fe and FeSn, at 1.7 and 2.6 times the measured."}, "notes": ["BoltzTraP2 interpolated the bands from 1744 irreducible k-points. The sums over the Fermi surface are at 300 K, without spin–orbit coupling. The plasma frequency is Drude's, unscreened. All electrons are taken to have one mean free path λ, which isn't calculated. Correlations that make electrons heavier are left out.", "These are the figures of the magnetic order that is given, and can change much with that order."], "caution": "The crystal's structure or ground state is in some doubt; see the notes after the results.", "values": {"plasma_frequency_eV": 2.58, "rms_fermi_velocity_1e5_m_per_s": 3.12, "resistivity_times_mean_free_path_1e-16_ohm_m2": 25.5, "lowest_plasma_frequency_eV": 2.11, "highest_plasma_frequency_eV": 3.11, "resistivity_times_mean_free_path_along_best_axis_1e-16_ohm_m2": 17.9, "resistivity_times_mean_free_path_along_worst_axis_1e-16_ohm_m2": 34.5, "spin_polarisation_of_current_percent": -4}, "structure": {"cell": {"a": 7.682, "b": 4.314, "c": 7.67, "beta": 108.92}, "sites": [["La", "2m", 0.2398, 0, 0.7347], ["La", "2n", 0.241, 0.5, 0.2515], ["Au", "1a", 0, 0, 0], ["Te", "1e", 0.5, 0.5, 0], ["Se", "1f", 0, 0.5, 0.5], ["Se", "1g", 0.5, 0, 0.5]], "relaxed_in": "r²SCAN+rVV10", "starting_structure": "a calculated one from the Alexandria database"}, "ground_state": {"method": "r²SCAN+rVV10", "program": "dft", "energy_above_hull_meV_per_atom": 45, "magnetic_order": "ferromagnetic", "kind_of_order_is_decided_in_this_method": false}, "notes_on_the_results": {"notes": ["The plasma frequency is 3.11 eV at 10° from [101], 2.42 along b and 2.11 at 10° from [10−1], with a root mean square of 2.58.", "The resistivity times λ is 17.9 × 10⁻¹⁶ Ω m² at 12° from [101], 30.4 along b and 34.5 at 12° from [10−1], with a harmonic mean of 25.5.", "The mean plasma frequency is 1.79 eV for the majority spin and 1.86 eV for the minority spin, which add in squares. In these sums the two spins have 0.37 and 0.41 states per eV and atom, with root-mean-square velocities of 3.14 and 3.11 × 10⁵ m/s. With one relaxation time, the current's spin polarisation is 4%, in favour of the minority spin.", "The remaining notes are on the crystal's structure and ground state.", "DFT often gives a metal weak moments that the real one lacks, so this one's may not be real."]}, "run_times": {"this_property": ["r²SCAN+rVV10 single point with band energies, 8 runs (8 atoms, 384 k-points, spin-polarised): from 54 s (bands at 100 k-points) to 97 s (bands at 320 k-points) on 16 vCPUs (AMD EPYC), summing to 9.2 min.", "BoltzTraP2, band interpolation and Boltzmann transport, 4 runs (8 atoms, 10 bands): from 2 s (100 irreducible k-points) to 13 s (1,744 irreducible k-points) on 4 vCPUs (AMD EPYC), summing to 22 s.", "Together these used 2.5 vCPU-hours."]}}